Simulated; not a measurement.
{"formula": "TaRuSb", "space_group": "F-43m", "property": "Mössbauer parameters", "of": {"nucleus": "121Sb"}, "method": {"name": "r²SCAN", "program": "dft", "known_error": "In our tests its isomer shifts missed 16 measured ones by 0.5 mm/s on average, and its quadrupole couplings missed 83 measured ones of various elements, three of them Sb's, by 10% in the median."}, "notes": ["The parameters are for atoms at rest.", "The isomer shift is against InSb, from the density at the nucleus by a straight line that is fitted to measured shifts. In our tests that line put InSb itself at +0.47 mm/s, and not at zero. How well it ranks similar crystals hasn't been tested.", "The values leave out spin–orbit coupling."], "caution": "The crystal's structure or ground state is in some doubt; see the notes after the results.", "values": {"sites": {"Sb": {"isomer_shift_mm_per_s": 3.09, "quadrupole_coupling_mm_per_s": 0}}}, "structure": {"cell": {"a": 6.154}, "sites": [["Ta", "4a", 0, 0, 0], ["Ru", "4c", 0.25, 0.25, 0.25], ["Sb", "4b", 0.5, 0.5, 0.5]], "relaxed_in": "r²SCAN", "starting_structure": "a calculated one from the Materials Project"}, "ground_state": {"method": "r²SCAN", "program": "dft", "energy_above_hull_meV_per_atom": 0, "magnetic_order": "none"}, "notes_on_the_results": {"notes": ["By Löwdin's projections, Sb's valence shell holds 1.46 s and 3.55 p electrons. These counts move charge from anions to cations, so they compare only between sites with like neighbours, and to about 0.03 electron. In a few test crystals an s electron was worth about −19 mm/s of shift, and a p electron +1.", "The remaining notes are on the crystal's structure and ground state.", "Without spin–orbit coupling, a narrow gap in r²SCAN of a compound of Sb, Te, Hg or Tl can be too wide as well as too narrow."]}, "run_times": {"this_property": ["r²SCAN single point with electric field gradients (3 atoms, 9×9×9 k-mesh): 6 s on 4 vCPUs (Intel Xeon).", "r²SCAN single point (3 atoms, 9×9×9 k-mesh): 5 s on 4 vCPUs (Intel Xeon).", "Together these used 44 vCPU-seconds."]}}